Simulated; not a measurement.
{"formula": "NaBH4", "space_group": "Pnma", "property": "lattice thermal conductivity", "of": {"temperature_K": 300}, "method": {"name": "the phonons' Boltzmann equation with three-phonon, four-phonon and isotope scattering, and wave-like tunnelling between branches, on forces from r²SCAN", "program": "The DFT code, phono3py 4.13 and FourPhonon 1.3, with our own scripts for the force constants", "known_error": "In our tests near 300 K, some in PBEsol, crystals that were too anharmonic for this method or had imaginary modes came out at 0.3 to 4 times the measured value."}, "notes": ["The crystal is taken as perfectly ordered, and any mixing of its elements on one kind of site, as in a solid solution, would usually lower the conductivity, and greatly if their masses differ widely.", "Wavevectors q are in the reciprocal axes of the conventional cell.", "The remaining notes are on the crystal's structure and ground state.", "The gap in r²SCAN is typically 20 to 30% too narrow, by our tests."], "caution": "Some of these results are doubtful; see the notes after them.", "structure": {"cell": {"a": 8.22, "b": 4.326, "c": 6.006}, "sites": [["Na", "4c", 0.1329, 0.25, 0.237], ["B", "4c", 0.1082, 0.25, 0.735], ["H", "4c", 0.2244, 0.25, 0.6093], ["H", "4c", 0.4818, 0.25, 0.8713], ["H", "8d", 0.1148, 0.021, 0.8528]], "relaxed_in": "r²SCAN", "starting_structure": "a calculated one from the Materials Project"}, "values": {"conductivity_W_per_m_K": null}, "ground_state": {"method": "r²SCAN", "program": "dft", "energy_above_hull_meV_per_atom": 0, "magnetic_order": "none"}, "notes_on_the_results": {"notes": ["The conductivity isn't settled, since at 300 K the calculated widths of its phonons are on average 45.6% of their frequencies, counting none as over 100%, and we trust this perturbation theory only up to 8%. Without four-phonon scattering, whose calculated rates are unsure once they are so high, the mean width would be 13.6%. The fitted force constants give no imaginary phonon.", "The solution itself came to 1.47 W/(m K), as a mean over directions. That and the figures below may be far off, and count as no values. In our tests, crystals that were too anharmonic mostly came out at 0.4 to 0.9 times their measured conductivities, but CuI at 4 times. The force constants were fitted to the forces in 58 randomly displaced supercells, with Born charges found by perturbation theory with r²SCAN.", "By direction, the solution came to 1.47 W/(m K) along a, 1.51 along b and 1.42 along c.", "The heat capacity is 2.21 MJ/(m³ K). In displacements as large as classical thermal motion's, the cubic forces are 19% of the harmonic ones. The strongest bonds set that figure, which says little of a loosely held atom. Over all the modes, most of which carry little heat, the phonons' widths are on average 45.6% of their frequencies, and would be 13.6% without four-phonon scattering. Four-phonon collisions make 39% of the scattering of those that carry the heat.", "Half of the heat is carried by phonons below 59 cm⁻¹, and nine tenths below 147, in a spectrum that reaches 2467 and whose widest gap runs from 1292 to 2382. Half is carried by free paths of over 3.2 nm, in modes that hold 0.75% of the heat capacity. Half is carried by phonons that are faster than 2.9 km/s, and half by those that live longer than 0.97 ps. These medians follow whichever modes still carry the heat, so more scattering can raise them.", "By frequency, 39% of the heat is carried below 50 cm⁻¹, and from there, in steps of 25 cm⁻¹, the shares are 24, 14, 8, 4, 2, 1 and 1%, with 5% above 225. By branch, counted from the lowest at each wavevector, the first 6 carry 20, 35, 18, 4, 3 and 2%, and the other 66 together 19%.", "These are the 8 modes with the largest shares of the heat on this mesh of 225 wavevectors, each with its number of equivalent wavevectors, its frequency, speed and lifetime, and their joint share: branch 2 at q = (1/5, 0, 0), ×2, 27 cm⁻¹, 3.2 km/s, 13 ps, 8.5%; branch 2 at q = (0, 1/9, 0), ×2, 30 cm⁻¹, 3.5 km/s, 6.4 ps, 5.1%; branch 3 at q = (1/5, 0, 0), ×2, 41 cm⁻¹, 4.8 km/s, 3.5 ps, 4.9%; branch 1 at q = (1/5, 1/9, 0), ×4, 38 cm⁻¹, 2.9 km/s, 3.9 ps, 3.9%; branch 2 at q = (1/5, 1/9, 0), ×4, 38 cm⁻¹, 2.9 km/s, 3.7 ps, 3.7%; branch 2 at q = (1/5, 1/9, 1/5), ×8, 53 cm⁻¹, 3.0 km/s, 1.6 ps, 3.3%; branch 1 at q = (0, 0, 1/5), ×2, 35 cm⁻¹, 2.9 km/s, 4.2 ps, 3.2%; branch 3 at q = (0, 1/9, 0), ×2, 51 cm⁻¹, 5.5 km/s, 1.5 ps, 2.9%. The modes nearest Γ also stand for the longer waves that the mesh misses, so their shares, and those of the lowest frequencies, depend on the mesh. The four-phonon rates are sampled at random, so the lifetime and share of a mode that is scattered mostly that way can be far off.", "It would be 24% higher without four-phonon scattering, the same with one isotope of each element, and the same by relaxation times. Tunnelling between modes gives 71% of it, or 1.0 W/(m K), which is left out of the shares of the heat above. Our own correction for the longest sound waves, which phono3py's mesh samples poorly, gives 6% of the conductivity. In grains of 100 nm, whose walls scatter every phonon, it is 1.43 W/(m K), or 97% as much. That includes 1.0 W/(m K) of tunnelling, which was calculated again with the walls' scattering added to the modes' widths. Of the heat in those grains, tunnelling aside, half is carried below 62 cm⁻¹ and nine tenths below 153, and the lowest three branches carry 70%. With tunnelling, the conductivity within such a grain is 1.41 W/(m K) along a, 1.47 along b and 1.40 along c. Tunnelling isn't calculated again for the mean values without four-phonon scattering and with one isotope of each element, but is held at 1.0 W/(m K).", "By the fitted force constants, the lowest optical mode at Γ is 79 cm⁻¹, with 84% of its kinetic energy on Na and 11% on B; and the lowest mode of the waves that double the cell, at q = (1/2, 0, 0), is 61 cm⁻¹, moving the atoms mostly along c, with 73% of its kinetic energy on Na and 20% on B. A mode can be low because its atoms are heavy, so these shares needn't show which atom is held most loosely.", "At 300 K its phonons are strongly damped. Heat then also shifts their frequencies, which is left out, and can change the value by a third or more. The widths and the four-phonon share may be too high, and the conductivity too low, since the crystal has stiff bonds, with phonons up to 2467 cm⁻¹, and where such bonds swing, as in a molecular ion, this method can overstate four-phonon scattering. Hydrogen's zero-point motion is large, and its effect on the force constants is left out. In our test, r²SCAN gave LiH 1.5 times its measured conductivity, and NaH 3 times a pressed pellet's.", "A separate calculation of its harmonic spectrum, by frozen waves, found no imaginary mode at its own wavevectors."]}, "run_times": {"this_property": ["Drawing of randomly displaced supercells: 3 s on 4 vCPUs (AMD EPYC).", "r²SCAN single point, 62 runs: from 6 s (72 atoms, 12 k-points) to 20 s (96 atoms, 12 k-points) on 16 vCPUs (Intel Xeon), summing to 12 min.", "r²SCAN DFPT permittivity and Born charges with their ground state (24 atoms, 54 k-points, further k-points of its own for the field's response): 11 s on 16 vCPUs (Intel Xeon).", "phono3py and FourPhonon, phonon Boltzmann transport with three-phonon scattering and randomly sampled four-phonon processes, after a fit of force constants to given forces (24 atoms, 225 three-phonon q-points): 6.6 min on 16 vCPUs (AMD EPYC).", "Together these used 5.1 vCPU-hours."]}}